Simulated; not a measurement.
{"formula": "SnGeS3", "space_group": "P2_1/c", "property": "relaxed structure and ground state", "method": {"name": "PBEsol", "program": "dft", "in_general": "The crystal is relaxed with density functional theory in a plane-wave PAW code, using PBEsol, a GGA functional, with spin. DFT starts from a learned potential's guess (PET-MAD or PET-OMat) where that lies near the starting structure, and from the starting structure too where the guess goes far. A few collinear magnetic orders are tried wherever a moment survives, and the relaxation keeps the starting symmetry unless such an order lowers it. All this is at 0 K, for perfectly ordered crystals, without zero-point energy, spin–orbit coupling, a Hubbard U or long-range dispersion forces."}, "values": {"volume_Å3_per_atom": 23.85, "density_g_per_cm3": 4.0, "formation_energy_eV_per_atom": -0.402, "band_gap_eV": 1.22, "least_direct_gap_eV": 1.41, "magnetic_order": "none"}, "structure": {"cell": {"a": 7.216, "b": 10.03, "c": 6.828, "beta": 105.13}, "sites": [["Sn", "4e", 0.1267, 0.0855, 0.2702], ["Ge", "4e", 0.3211, 0.7066, 0.4978], ["S", "4e", 0.0521, 0.6774, 0.9212], ["S", "4e", 0.223, 0.5005, 0.411], ["S", "4e", 0.4835, 0.213, 0.684]], "relaxed_in": "PBEsol", "starting_structure": "a measured one from the Crystallography Open Database", "before_relaxation": {"space_group": "P2_1/c", "cell": {"a": 7.27, "b": 10.197, "c": 6.846, "beta": 105.34}, "sites": [["Sn", "4e", 0.1247, 0.0815, 0.2738], ["Ge", "4e", 0.3189, 0.7084, 0.4967], ["S", "4e", 0.0519, 0.6783, 0.9191], ["S", "4e", 0.2241, 0.5054, 0.4132], ["S", "4e", 0.4874, 0.2158, 0.6856]]}}, "measured": ["Measured at an unlisted temperature: a = 7.270 Å, b = 10.197 Å, c = 6.846 Å and β = 105.34° (Sejkora et al., European Journal of Mineralogy, 2001; COD 9005509). The relaxed volume is 2.5% smaller. In the measured cell, the relaxed fractional coordinates put every atom within 0.06 Å of its measured place."], "notes_on_the_results": {"notes": ["Relaxed SnGeS₃: space group P2_1/c, 20 atoms in the primitive cell, 23.85 Å³ per atom, 4.00 g/cm³", "Neighbours: Sn has 5 S at 2.65 to 2.93 Å [2 more S at 3.44 to 3.53 Å]. Ge has 4 S (2 at 2.21 and 2 at 2.26 Å) [GeS₄ tetrahedron, angles 101 to 120°]. S1 has 1 Ge at 2.21 Å and 3 Sn (1 at 2.85, 1 at 2.89 and 1 at 2.93 Å). S2 has 1 Ge at 2.21 Å and 2 Sn at 2.65 and 2.85 Å. S3 has 2 Ge at 2.26 Å (102° apart). The shortest Sn–Ge distance is 3.49 Å and Ge–Ge 3.52 Å.", "The strongest bonds, judged by their lengths, form layers, and the shortest contact between those is Sn–S at 3.44 Å.", "DFT ends in this structure both from the starting structure and from a learned potential's guess.", "Formation energy: −0.402 eV per atom, from white Sn (space group I4_1/amd; PBEsol puts this form 26 meV per atom lower than grey Sn), Ge (space group Fd-3m) and orthorhombic S₈ (space group Fddd).", "Magnetism: no moments survive from a start with parallel spins.", "Band gap (PBEsol): 1.22 eV, indirect, from the zone-boundary point k = (0.5, 0, 0) to Γ. The least direct gap is 1.41 eV, at a point near k = (0.28, 0, −0.14). Here k is in the reciprocal axes of the conventional cell."]}, "run_times": {"this_calculation": ["PBEsol single point, 2 runs (20 atoms, 20 k-points, spin-polarised): 20 s each on 4 vCPUs (AMD EPYC).", "PBEsol relaxation, 2 runs (20 atoms): 6 s (90 k-points, 2 steps) and 19 s (20 k-points, 11 steps) on 16 vCPUs (AMD EPYC).", "PBEsol relaxation, 2 runs (20 atoms, 12 k-points): 11 s (6 steps) and 12 s (5 steps) on 4 vCPUs (AMD EPYC).", "PBEsol single point with band energies, 2 runs (20 atoms, 20 k-points): 5 s (bands at 40 k-points) and 8 s (bands at 78 k-points) on 16 vCPUs (AMD EPYC).", "PBEsol single point with band energies, 2 runs (20 atoms, 20 k-points): 9 s (bands at 10 k-points) and 12 s (bands at 20 k-points) on 4 vCPUs (AMD EPYC).", "Together these used 16 vCPU-minutes."]}}